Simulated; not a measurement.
{"formula": "Rb2AgVBr6", "space_group": "C2/m", "property": "refractive index and optical absorption", "method": {"name": "r²SCAN+U+rVV10 by independent particles, moved to HSE06's gap, without excitons, local fields, phonons or spin–orbit coupling", "program": "dft", "known_error": "We have no test on magnets, and in our tests on 54 other crystals with direct gaps over 1.2 eV, it missed the refractive index measured below the gap by 3% on average."}, "notes": ["HSE06 can hold up moments and open a false gap in a compound that is really a metal, as many with one d electron or a mixed valence are.", "The onsets share the error of HSE06's gap. In our tests on 44 magnetic insulators of 3d metals, HSE06 missed the measured gap, mostly an edge of absorption, by 0.7 eV on average, and was usually too wide.", "The remaining notes are on the crystal's structure and ground state.", "In our tests on five chlorides and bromides, the gap in r²SCAN with a U was up to 1.5 eV too narrow.", "r²SCAN+U+rVV10 can choose the wrong magnetic order, or give one to a crystal that really has none.", "With a U, an order of the d orbitals can distort a crystal far more than it really does."], "caution": "Some of these results are doubtful; see the notes after them.", "values": {"refractive_index_at_long_wavelengths": 1.91, "electronic_permittivity": 3.64, "refractive_index_at_589_nm": 2.13, "refractive_index_at_589_nm_by_polarisation": {"at 3° from a": 2.0, "along b": 2.01, "nearly perpendicular to the ab plane": 2.37}, "birefringence_at_long_wavelengths": 0.095, "birefringence_at_589_nm": 0.368, "abbe_number": null, "onset_of_direct_absorption_at_1_per_μm_eV": 2.1, "onset_above_band_gap_eV": 0.02, "onset_of_direct_absorption_at_10_per_μm_eV": 3.31, "direct_absorption_at_589_nm_per_μm": 1.1, "efficiency_of_an_ideal_solar_cell_0.5_μm_thick_by_direct_absorption_percent": 15.8}, "structure": {"cell": {"a": 12.519, "b": 7.359, "c": 6.788, "beta": 99.75}, "sites": [["Rb", "4i", 0.3316, 0, 0.2529], ["Ag", "2a", 0, 0, 0], ["V", "2c", 0, 0, 0.5], ["Br", "4i", 0.1681, 0, 0.783], ["Br", "8j", 0.0869, 0.246, 0.3133]], "relaxed_in": "r²SCAN+U+rVV10 (U = 1 eV on V)", "starting_structure": "a calculated one, made by putting other elements into a structure from the Materials Project or the Crystallography Open Database and relaxing it with the learned potential PET-OMat"}, "ground_state": {"method": "r²SCAN+U+rVV10", "program": "dft", "energy_above_hull_meV_per_atom": 12, "magnetic_order": "antiferromagnetic", "kind_of_order_is_decided_in_this_method": false}, "notes_on_the_results": {"notes": ["Every transition is moved up by 1.18 eV, which makes the least direct gap 2.08 eV, as in HSE06. That is also its band gap.", "The transition across r²SCAN+U+rVV10's least direct gap is weak: its Kane energy 2|p|²/m is 0.02 eV, as a mean over polarisations. No transition at that point up to 3.0 eV higher has a mean Kane energy of 1 eV.", "Some polarisation reaches 1 per μm at 2.08 eV, and each has done so by 2.53 eV. But they don't all reach it at once until 3.39 eV.", "Up to 9 eV, the mean ε₂, smoothed by 0.1 eV, has 5 peaks, of which the lowest in energy and the most prominent are 0.85 at 2.3 eV, 1.1 at 3.4 eV, 2.1 at 4.7 eV and 2.6 at 5.9 eV.", "Light of 589 nm lies above the direct gap, so the index there is the real part of a complex one, which we haven't tested and which can change fast with the wavelength. The mean index doesn't rise from 656 nm to 486, where it is 2.01 and 1.91, so it has no Abbe number.", "Sunlight (AM1.5G) offers 12.9 mA/cm² above the band gap of 2.08 eV, of which a film 500 nm thick on a mirror, with no reflection at its front, absorbs 9.7. With only the radiative loss of a perfect absorber with that gap, a film's efficiency would be 15.8%. That is as uncertain as the absorption near the edge.", "The shift exceeds the gap that it corrects, so the strength of the absorption near the edge is uncertain. Where that absorption is strong, the index is uncertain too, even at long wavelengths. In a magnet one shift for all transitions is crude, and those within an ion's own shell, which colour many such crystals, are missing.", "The remaining notes are on the crystal's structure and ground state.", "The crystal's relaxation began in space group P-3m1 with 10 atoms in the primitive cell, and didn't keep that symmetry.", "The magnetic order is undecided, since the lowest states are too close to rank with confidence."]}, "run_times": {"this_property": ["HSE06 single point with band energies (20 atoms, 16 k-points, bands at 5 k-points, spin-polarised): 1.8 min on 32 vCPUs (Intel Xeon).", "r²SCAN+U+rVV10 single point with independent-particle optics (20 atoms, 72 k-points, 210 bands, k·p interpolation between the k-points, spin-polarised): 2.8 min on 16 vCPUs (Intel Xeon).", "r²SCAN+U+rVV10 single point with independent-particle optics (20 atoms, 72 k-points, 1 k-point for the optics, 42 empty bands, spin-polarised): 68 s on 16 vCPUs (Intel Xeon).", "Together these used 2.0 vCPU-hours."]}}